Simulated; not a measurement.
{"film": "amorphous In–Ga–Mg oxide (In:Ga:Mg = 1:1:1)", "defect": "one added H", "series": "Added H atoms in amorphous In–Ga–Mg oxide (In:Ga:Mg = 1:1:1), from site to site", "method": "Plane-wave PAW DFT in our DFT code, at the one k-point (¼, ¼, ¼) and at the film's own fixed lattice. r²SCAN found the structures, with the middle of a smooth cutoff at 330 eV in the searches and then at 540 eV. HSE06, DD-PBE0 and HISS are single points at those structures, at 510 eV. DD-PBE0 has 1/ε∞ = 0.3 of exact exchange, by the film's calculated ε∞, and HISS is a double range-separated hybrid. An even number of electrons was relaxed without spin, and then tested for a lower magnetic state in r²SCAN, but in the hybrids only at saddles with a narrow gap. \"HSE06, relaxed\" is no single point, but has each structure converged again in HSE06. At each charge DFT relaxed starting structures about the site, and for a full shell that stayed there a learned potential proposed more. The lowest form at the site was taken, which needn't be the lowest in the cell. Where hops were searched, it then settled, step by step, into any lower minimum that it reaches with its electrons kept, either over less than 0.2 eV or, if that minimum is no hop away, by a way no higher than its lowest hop. Values are for the settled form unless they say otherwise. H was searched throughout one sphere, of radius 3.5 Å about an O, so its forms lie at different places. At +1 it's a hydroxyl. At −1 it was searched as H⁻ on metal, and separately as a hydroxyl beside two electrons that metals trap within 4.2 Å of the H, and a level takes the lower of those in each method unless it says otherwise. That second search mostly began by drawing two metals together as the O between them made way, or by making room for a lone pair on any Sn, Sb or Ge. It had no learned potential, hops or settling, so how fast its form arises is unknown, and charge 0 wasn't started from it. A hop moves an O or H by over 1.5 Å to another site, or changes what an H is bonded to. It keeps any trapped electrons at every minimum and saddle on its way, and in r²SCAN has a barrier back of at least 0.15 eV. Its barrier is r²SCAN's highest saddle over the start, with no zero-point energy or correction for images. Where it has several, those within 0.1 eV of that one were tested too, and some lower ones, as where its prefactor is large. Its rate adds the waiting time over any of them that lengthens the wait by a quarter or more in some method. An untested one may still be the slowest. A rate is along that one way, and counts no time in any minimum but the start. A hop's end may fall further. A single hop may be undone, so these aren't the activation energies of diffusion. Climbing-image nudged elastic bands (NEBs) ran towards the likeliest neighbouring minima. A saddle was sought at each hump, and any that converged was relaxed down both sides, until saddles, or NEBs with no hump, joined the two ends, or a few rounds had run. The lowest hops found are given, with each sort of end in turn. Rates are from harmonic transition-state theory with quantum modes and no thermal expansion, times Skodje and Truhlar's tunnelling factor for a parabolic barrier. A prefactor is one saddle's rate divided by exp(−barrier/kT), so it includes the zero-point energy, which the barrier leaves out. Every method's rate has r²SCAN's prefactor, in which any other mode within 15 cm⁻¹ of zero counts as 15. The modes are the whole cell's, at the lower cutoff. Structures and charges are r²SCAN's. A metal counts as bonded to O and to H within 2.65 and 2.45 Å for In, 2.35 and 2.2 Å for Ga and 2.65 and 2.45 Å for Mg. A bond to O is broken or made if it passes that by 0.15 Å on both sides. Coordinates are in Å from the O, the vacant site, the H or the middle of two H.", "film's_making": "The film is modelled by 6 cubic and periodic cells of 154 atoms, with no surface and no hydrogen of their own. They're fully oxidised (In at +3, Ga at +3, Mg at +2), so no cation dopes them, and they have no carriers. A learned potential cooled each from a melt, at 30 K/ps from 1,900 to 700 K, at no pressure. Its cations began mixed at random, and cells so small can't show whether they would separate. r²SCAN relaxed the cells to zero pressure, though a cube keeps a shear stress, mostly of 1 to 2 GPa, and aged them: it put a vacancy (neutral, and +2) or a proton at each O, or a hydride beside each metal atom, relaxed, undid that and relaxed again, and kept forms that were over 0.04 eV lower with no O–O or metal–metal bond. A wider search can still find lower ones. A sputtered or ALD film isn't made so, and its structure may differ.", "known_errors": "A random sample of defects was repeated, across some tens of amorphous oxides of In or Sn with various other cations. At the same structures, 55 r²SCAN barriers differed in VASP by 0.04 eV (root mean square; 5% of their mean). Against the RPA at the same structures, 227 barriers differed by 14% of their mean in r²SCAN, 8% in HSE06, 7% in DD-PBE0 and 18% in HISS (root mean squares). On average r²SCAN's were 7% lower, and HISS's 7% higher. The following tests are of the same methods in amorphous In–Ga–Zn oxides, and not in this film. At 34 sites r²SCAN's search was repeated with twice the effort and another seed. Of their 50 lowest barriers, 37 stayed within 0.05 eV. The rest moved by a median of 24%, and three several-fold, mostly as the defect began in another form. At the full cutoff and with opposite finite differences, 12 hops' r²SCAN prefactors moved by 0.08 of a decade (root mean square; 20%), but the harmonic approximation itself wasn't tested. Converged again in cells eight times as large, in r²SCAN at the lower cutoff, 61 barriers moved by 0.10 eV (root mean square; 12% of their mean), and most where the defect rearranges the film widely. Nine more had saddles whose filled level lay over r²SCAN's conduction edge or within 0.3 eV of it, and at least four of those ionised. Even with their electrons kept at the defect, the nine fell by 25% on average (17% in HSE06 at those structures), and two by over 75%. ", "lab_check": "Nothing that this method gives for defects in this film has been checked against measurements. Against six measured amorphous oxides with Sn or Mg, HSE06's gaps were on average 31% too narrow, and HISS's and DD-PBE0's 12 and 15% off (root mean squares). What follows is of the same method in oxides of In, Ga and Zn alone. We found no measurement of single hops in a film, or of H⁻'s, so only H⁺'s long-range diffusion was tested. For H⁺ in crystalline In₂O₃, HSE06's diffusivity at 450 °C was 6 times the measured one, within our bar of 30 times, but its activation energy was 44% (0.21 eV) too high, which misses our bar of 25%. In amorphous InGaZnO₄, HSE06's diffusivity (a geometric mean of eight cells) was off from four measured ones by a factor of 12 (from the logarithms' root mean square), within the bar of 30, being about 12 times too low at 100 °C and 19 times too high at 400. Its activation energy was 54% (0.44 eV) over the slope through those four, which misses the bar of 25%, and the other methods' were 46 to 68% over. The search was widened after the first comparison, in which HSE06 had a factor of 14 and 61%. The four are from one study, by way of a later paper's figure, of films rich in H whose ratio we took to be 1:1:1, and don't lie on one line: deuterium's slope up to 200 °C is 0.89 eV, and H's from 300 °C is 1.29. In crystalline ZnO, where we set no bar as measured slopes disagree, HSE06's diffusivity at 300 °C was about 85 times two measured ones, which traps may lower. Models of films' anneals and transistors' drift that were built on like calculations have missed their tests against measurements.", "cell": {"atoms": "In22 Ga22 Mg22 O88", "side_Å": 12.43, "film's_density_g/cm³": 5.2}, "site": "cell 1, site 110, an O that was chosen at random, apart from its cell's others, but its defect then led to a lower form of the cell, in which it needn't be a typical one", "charges": [{"charge": "+1", "start": {"hydrogen_is": "a hydroxyl", "hydrogen": [{"nearest_O_Å": 1.001, "next_O_Å": 1.61, "between_those_O_Å": 2.53, "nearest_O's_metals": "Mg at 2.00 Å (5 O), In at 2.19 Å (5 O), In at 2.64 Å (6 O)", "Bader_charge_e": 0.61}]}, "search": "31 relaxations at neighbouring places, 48 NEBs and 60 saddles", "hops": [{"hop": "the proton moves to another O", "saddles_on_the_way": 2, "H_moves_Å": [0.65], "film's_change": {"furthest_move": "O by 1.41 Å", "move_over_0.5_Å": "3 O and 1 Mg", "bonds_broken": "2 In–O, 1 Ga–O and 2 Mg–O", "bonds_made": "2 In–O and 2 Ga–O"}, "saddle": {"its_unstable_mode_moves_most": "H", "hydrogen": [{"nearest_O_Å": 1.181, "next_O_Å": 1.26, "between_those_O_Å": 2.38, "nearest_O's_metals": "Mg at 1.99 Å (4 O), In at 2.13 Å (5 O), In at 2.18 Å (6 O)", "Bader_charge_e": 0.61}], "atoms_within_3.5_Å_of_the_moving_H_xyz": "H 0.00 0.00 0.00; O 1.14 -0.01 -0.29; O -0.99 0.30 0.73; In 0.98 1.87 0.81; Mg 1.60 -1.28 1.17; O -0.74 -1.08 -2.25; In 1.30 -0.70 -2.29; Mg -1.01 -0.92 2.37; In -2.72 -0.55 -0.39; O 0.59 -2.79 0.45; O -2.43 1.31 -1.32; Ga -2.10 2.25 0.37; O 0.47 3.05 -0.82; O 0.82 -1.26 2.96", "imaginary_wavenumber_cm⁻¹": 788}, "end": {"hydrogen_is": "a hydroxyl", "hydrogen": [{"nearest_O_Å": 0.987, "next_O_Å": 1.83, "between_those_O_Å": 2.59, "nearest_O's_metals": "Mg at 2.02 Å (4 O), In at 2.16 Å (5 O), In at 2.27 Å (6 O)", "Bader_charge_e": 0.6}]}, "end_over_the_start_eV": {"r²SCAN": 0.13, "HSE06": 0.18, "DD-PBE0": 0.2, "HISS": 0.22, "HSE06, relaxed": 0.19}, "barrier_eV": {"r²SCAN": 0.3, "HSE06": 0.35, "DD-PBE0": 0.37, "HISS": 0.41, "HSE06, relaxed": 0.36}, "barrier's_range_across_methods": {"eV": 0.11, "percent_of_their_mean": 30}, "zero-point_change_eV": -0.15, "other_saddles_that_slow_it": [{"over_r²SCAN's_highest_eV": {"r²SCAN": -0.17, "HSE06": -0.22, "DD-PBE0": -0.25, "HISS": -0.32}, "imaginary_wavenumber_cm⁻¹": 55, "zero-point_change_eV": -0.01, "prefactor_THz": {"100 °C": 10.0, "250 °C": 11.0, "400 °C": 11.0}}], "rates": {"100 °C": {"prefactor_THz": 5300.0, "log10_of_the_rate_per_second": {"r²SCAN": 11.1, "HSE06": 10.8, "DD-PBE0": 10.6, "HISS": 10.2, "HSE06, relaxed": 10.7}, "range_in_decades": 0.9, "H's_rate_over_D's": 1.4}, "250 °C": {"prefactor_THz": 1900.0, "log10_of_the_rate_per_second": {"r²SCAN": 11.7, "HSE06": 11.6, "DD-PBE0": 11.5, "HISS": 11.3, "HSE06, relaxed": 11.5}, "range_in_decades": 0.4, "H's_rate_over_D's": 1.2}, "400 °C": {"prefactor_THz": 1200.0, "log10_of_the_rate_per_second": {"r²SCAN": 12.0, "HSE06": 11.9, "DD-PBE0": 11.9, "HISS": 11.8, "HSE06, relaxed": 11.9}, "range_in_decades": 0.1, "H's_rate_over_D's": 1.1}}, "notes": ["Its prefactor is unusually large, as the modes are much softer at the saddle. The harmonic rate may be too high.", "Its rates, and H's over D's (in r²SCAN), count the other saddle given too, while the barrier and the prefactor beside them are those of r²SCAN's highest alone. A height over it is from single points at both saddles, as the search left them, with spin tested only at a narrow gap. Relaxed HSE06 takes HSE06's."]}, {"hop": "the proton moves to another O", "saddles_on_the_way": 2, "H_moves_Å": [2.18], "film's_change": {"furthest_move": "O by 1.37 Å", "move_over_0.5_Å": "3 O and 1 Mg", "bonds_broken": "4 In–O, 1 Ga–O and 2 Mg–O", "bonds_made": "2 In–O, 1 Ga–O and 1 Mg–O"}, "saddle": {"its_unstable_mode_moves_most": "H", "hydrogen": [{"nearest_O_Å": 1.181, "next_O_Å": 1.35, "between_those_O_Å": 2.52, "nearest_O's_metals": "Ga at 1.88 Å (4 O), In at 2.15 Å (5 O)", "Bader_charge_e": 0.61}], "atoms_within_3.5_Å_of_the_moving_H_xyz": "H 0.00 0.00 0.00; O -0.11 -0.34 -1.13; O -0.11 0.53 1.24; In -2.25 0.25 0.40; O 2.31 0.70 0.20; In 1.93 0.03 -1.66; Mg 1.87 -0.47 1.75; O 1.09 -2.13 1.07; Ga -1.09 -1.87 -1.57; O -1.76 2.04 -0.51; O -2.19 -1.79 -0.07; In 1.43 2.33 1.18; Mg -0.53 -0.26 3.04; In -1.06 1.71 -2.59; O 1.02 1.71 -2.77", "imaginary_wavenumber_cm⁻¹": 987}, "end": {"hydrogen_is": "a hydroxyl", "hydrogen": [{"nearest_O_Å": 1.001, "next_O_Å": 1.73, "between_those_O_Å": 2.73, "nearest_O's_metals": "Ga at 1.89 Å (5 O), In at 2.20 Å (5 O), In at 2.53 Å (6 O)", "Bader_charge_e": 0.62}]}, "end_over_the_start_eV": {"r²SCAN": 0.53, "HSE06": 0.48, "DD-PBE0": 0.46, "HISS": 0.41, "HSE06, relaxed": 0.47}, "barrier_eV": {"r²SCAN": 0.88, "HSE06": 0.86, "DD-PBE0": 0.86, "HISS": 0.84, "HSE06, relaxed": 0.86}, "barrier's_range_across_methods": {"eV": 0.04, "percent_of_their_mean": 5}, "zero-point_change_eV": -0.13, "rates": {"100 °C": {"prefactor_THz": 1800.0, "log10_of_the_rate_per_second": {"r²SCAN": 3.4, "HSE06": 3.7, "DD-PBE0": 3.6, "HISS": 4.0, "HSE06, relaxed": 3.7}, "range_in_decades": 0.5, "H's_rate_over_D's": 4.6}, "250 °C": {"prefactor_THz": 520.0, "log10_of_the_rate_per_second": {"r²SCAN": 6.3, "HSE06": 6.5, "DD-PBE0": 6.4, "HISS": 6.7, "HSE06, relaxed": 6.5}, "range_in_decades": 0.4, "H's_rate_over_D's": 2.8}, "400 °C": {"prefactor_THz": 290.0, "log10_of_the_rate_per_second": {"r²SCAN": 7.9, "HSE06": 8.1, "DD-PBE0": 8.0, "HISS": 8.2, "HSE06, relaxed": 8.0}, "range_in_decades": 0.3, "H's_rate_over_D's": 2.2}}}, {"hop": "the proton moves to another O", "saddles_on_the_way": 2, "H_moves_Å": [2.51], "film's_change": {"furthest_move": "O by 1.28 Å", "move_over_0.5_Å": "3 O and 1 Ga", "bonds_broken": "3 In–O, 1 Ga–O and 1 Mg–O", "bonds_made": "1 In–O and 2 Ga–O"}, "saddle": {"its_unstable_mode_moves_most": "H", "hydrogen": [{"nearest_O_Å": 1.136, "next_O_Å": 1.31, "between_those_O_Å": 2.34, "nearest_O's_metals": "In at 2.07 Å (4 O), Ga at 2.11 Å (5 O), In at 2.26 Å (6 O)", "Bader_charge_e": 0.6}], "atoms_within_3.5_Å_of_the_moving_H_xyz": "H 0.00 0.00 0.00; O -0.80 0.32 -0.75; O 0.33 -0.04 1.27; Ga -0.97 1.57 0.95; In -1.81 -1.39 -0.16; In 2.20 0.95 0.95; O 2.68 -0.80 -0.09; O 0.44 -1.84 -2.14; O 1.63 2.36 -0.49; In -0.38 0.09 -2.96; Mg 0.10 -1.54 2.65; O -1.92 -1.61 1.92; O -2.58 1.05 1.67; O -1.46 2.89 -0.36; O 0.09 2.52 2.13; In 2.45 -1.43 -2.00", "imaginary_wavenumber_cm⁻¹": 783}, "end": {"hydrogen_is": "a hydroxyl", "hydrogen": [{"nearest_O_Å": 0.975, "next_O_Å": 2.21, "between_those_O_Å": 3.17, "nearest_O's_metals": "In at 2.15 Å (6 O), In at 2.19 Å (6 O), Ga at 2.20 Å (5 O)", "Bader_charge_e": 0.58}]}, "end_over_the_start_eV": {"r²SCAN": 0.64, "HSE06": 0.6, "DD-PBE0": 0.59, "HISS": 0.53, "HSE06, relaxed": 0.58}, "barrier_eV": {"r²SCAN": 0.97, "HSE06": 0.8, "DD-PBE0": 0.76, "HISS": 0.66, "HSE06, relaxed": 0.79}, "barrier's_range_across_methods": {"eV": 0.31, "percent_of_their_mean": 39}, "zero-point_change_eV": -0.05, "rates": {"100 °C": {"prefactor_THz": 130.0, "log10_of_the_rate_per_second": {"r²SCAN": 1.0, "HSE06": 3.3, "DD-PBE0": 3.8, "HISS": 5.3, "HSE06, relaxed": 3.4}, "range_in_decades": 4.2, "H's_rate_over_D's": 3.4}, "250 °C": {"prefactor_THz": 71.0, "log10_of_the_rate_per_second": {"r²SCAN": 4.5, "HSE06": 6.1, "DD-PBE0": 6.5, "HISS": 7.5, "HSE06, relaxed": 6.2}, "range_in_decades": 3.0, "H's_rate_over_D's": 2.4}, "400 °C": {"prefactor_THz": 51.0, "log10_of_the_rate_per_second": {"r²SCAN": 6.5, "HSE06": 7.7, "DD-PBE0": 8.0, "HISS": 8.8, "HSE06, relaxed": 7.8}, "range_in_decades": 2.3, "H's_rate_over_D's": 2.0}}}], "notes": ["It also shifts to and from a neighbouring place, over less than 0.2 eV and with too low a barrier back to count as a hop."]}, {"charge": "−1", "start": {"hydrogen_is": "H on metal", "hydrogen": [{"nearest_O_Å": 2.615, "its_metals": "In at 1.83 Å (5 O), In at 2.10 Å (5 O)", "Bader_charge_e": -0.46}]}, "search": "40 relaxations at neighbouring places, 22 NEBs and 28 saddles", "ionising": "It can give electrons to the conduction band, as it becomes a hydroxyl. In r²SCAN the lowest such way found has its top 1.66 eV over the start. That is only an upper bound, and has no rate, since the band lies well over its true edge at this k-point.", "hops": [{"hop": "H moves among the metals", "saddles_on_the_way": 2, "H_moves_Å": [2.16], "film's_change": {"furthest_move": "O by 1.96 Å", "move_over_0.5_Å": "5 O and 1 In", "bonds_broken": "3 In–O and 1 Ga–O", "bonds_made": "2 In–O and 1 Mg–O"}, "saddle": {"its_unstable_mode_moves_most": "O", "hydrogen": [{"nearest_O_Å": 2.458, "its_metals": "In at 1.78 Å (5 O)", "Bader_charge_e": -0.46}], "moving_O's_metals": "Mg at 1.91 Å (5 O), In at 1.97 Å (5 O)", "atoms_within_3.5_Å_of_the_moving_O_xyz": "O 0.00 0.00 0.00; Mg -0.73 -0.48 1.70; In -0.71 -0.07 -1.84; Ga -0.31 -2.71 -0.03; O 1.11 -0.13 2.49; O 2.43 0.78 -1.23; O -1.72 -2.05 0.92; O -2.36 0.74 1.43; In -1.16 2.43 1.10; O -0.45 -2.34 -1.83; O 0.96 2.73 0.94; H 0.85 2.63 -1.57; Ga 2.45 2.09 -0.03; O -2.80 -0.39 -1.67; Ga 2.07 -1.62 2.03; O 1.11 -2.97 1.11; O 0.84 -0.47 -3.22", "imaginary_wavenumber_cm⁻¹": 183}, "end": {"hydrogen_is": "H on metal", "hydrogen": [{"nearest_O_Å": 2.467, "its_metals": "In at 1.80 Å (5 O)", "Bader_charge_e": -0.47}]}, "end_over_the_start_eV": {"r²SCAN": 0.71, "HSE06": 0.71, "DD-PBE0": 0.72, "HISS": 0.72, "HSE06, relaxed": 0.72}, "barrier_eV": {"r²SCAN": 1.2, "HSE06": 1.23, "DD-PBE0": 1.25, "HISS": 1.28, "HSE06, relaxed": 1.24}, "barrier's_range_across_methods": {"eV": 0.08, "percent_of_their_mean": 7}, "zero-point_change_eV": -0.04, "rates": {"100 °C": {"prefactor_THz": 140.0, "log10_of_the_rate_per_second": {"r²SCAN": -2.1, "HSE06": -2.4, "DD-PBE0": -2.7, "HISS": -3.2, "HSE06, relaxed": -2.5}, "range_in_decades": 1.1, "H's_rate_over_D's": 0.9}, "250 °C": {"prefactor_THz": 140.0, "log10_of_the_rate_per_second": {"r²SCAN": 2.6, "HSE06": 2.3, "DD-PBE0": 2.1, "HISS": 1.8, "HSE06, relaxed": 2.2}, "range_in_decades": 0.8, "H's_rate_over_D's": 1.0}, "400 °C": {"prefactor_THz": 140.0, "log10_of_the_rate_per_second": {"r²SCAN": 5.1, "HSE06": 5.0, "DD-PBE0": 4.8, "HISS": 4.5, "HSE06, relaxed": 4.9}, "range_in_decades": 0.6, "H's_rate_over_D's": 1.0}}}, {"hop": "from H on metal to a hydroxyl", "saddles_on_the_way": 2, "H_moves_Å": [2.55], "film's_change": {"furthest_move": "Mg by 1.74 Å", "move_over_0.5_Å": "2 Mg, 3 O and 1 In", "bonds_broken": "3 In–O, 2 Ga–O and 3 Mg–O", "bonds_made": "1 In–O and 5 Mg–O"}, "saddle": {"its_unstable_mode_moves_most": "H", "hydrogen": [{"nearest_O_Å": 1.479, "its_metals": "In at 1.81 Å (4 O), Mg at 2.27 Å (4 O)", "Bader_charge_e": -0.05}], "atoms_within_3.5_Å_of_the_moving_H_xyz": "H 0.00 0.00 0.00; O 0.92 -1.12 0.29; In -1.22 0.35 -1.30; Mg -1.02 -0.19 2.02; O 2.01 1.22 -0.72; Ga -0.28 -2.62 0.30; O -1.68 -1.83 1.22; O -0.89 -2.17 -1.49; O 0.35 -0.12 -2.81; O 0.86 0.06 2.76; In 2.82 -0.75 -0.61; Ga 1.77 -1.49 2.14; Ga 1.97 2.38 0.63; O 0.27 3.03 0.97; O -2.72 0.96 1.64; Ga 0.56 -2.11 -2.63", "imaginary_wavenumber_cm⁻¹": 985}, "end": {"hydrogen_is": "a hydroxyl", "hydrogen": [{"nearest_O_Å": 0.976, "next_O_Å": 2.01, "between_those_O_Å": 2.63, "nearest_O's_metals": "Ga at 2.01 Å (5 O), In at 2.22 Å (6 O), Ga at 2.24 Å (5 O)", "Bader_charge_e": 0.55}], "trapped_electrons": {"of_the_highest_filled_level": "In with 3 O has 34% (and gains 0.99 e)"}}, "end_over_the_start_eV": {"r²SCAN": 0.28, "HSE06": 0.23, "DD-PBE0": 0.29, "HISS": 0.42, "HSE06, relaxed": 0.24}, "barrier_eV": {"r²SCAN": 1.25, "HSE06": 1.36, "DD-PBE0": 1.44, "HISS": 1.6, "HSE06, relaxed": 1.37}, "barrier's_range_across_methods": {"eV": 0.35, "percent_of_their_mean": 25}, "zero-point_change_eV": -0.1, "rates": {"100 °C": {"prefactor_THz": 1600.0, "log10_of_the_rate_per_second": {"r²SCAN": -1.7, "HSE06": -3.1, "DD-PBE0": -4.3, "HISS": -6.4, "HSE06, relaxed": -3.3}, "range_in_decades": 4.7, "H's_rate_over_D's": 2.2}, "250 °C": {"prefactor_THz": 720.0, "log10_of_the_rate_per_second": {"r²SCAN": 2.8, "HSE06": 1.8, "DD-PBE0": 1.0, "HISS": -0.5, "HSE06, relaxed": 1.7}, "range_in_decades": 3.3, "H's_rate_over_D's": 1.7}, "400 °C": {"prefactor_THz": 520.0, "log10_of_the_rate_per_second": {"r²SCAN": 5.4, "HSE06": 4.6, "DD-PBE0": 3.9, "HISS": 2.8, "HSE06, relaxed": 4.5}, "range_in_decades": 2.6, "H's_rate_over_D's": 1.6}}}, {"hop": "from H on metal to a hydroxyl", "saddles_on_the_way": 3, "H_moves_Å": [2.25], "film's_change": {"furthest_move": "Mg by 1.74 Å", "move_over_0.5_Å": "2 Mg, 2 In and 2 O", "bonds_broken": "3 In–O and 3 Mg–O", "bonds_made": "5 In–O, 1 Ga–O and 4 Mg–O"}, "saddle": {"its_unstable_mode_moves_most": "H", "hydrogen": [{"nearest_O_Å": 1.451, "its_metals": "In at 1.77 Å (4 O)", "Bader_charge_e": -0.03}], "atoms_within_3.5_Å_of_the_moving_H_xyz": "H 0.00 0.00 0.00; O -0.77 0.75 -0.98; In 0.37 -1.63 0.60; In 0.08 2.51 -0.19; O -1.90 -1.70 0.57; O 1.75 1.51 -1.54; In -2.76 0.37 -0.59; O 2.01 -1.98 -0.91; In 0.14 1.30 -2.92; O -0.73 2.60 1.75; O 3.09 -0.28 1.04; In 3.22 0.08 -0.96", "imaginary_wavenumber_cm⁻¹": 910}, "end": {"hydrogen_is": "a hydroxyl", "hydrogen": [{"nearest_O_Å": 0.997, "next_O_Å": 2.6, "between_those_O_Å": 3.05, "nearest_O's_metals": "In at 2.12 Å (6 O), In at 2.18 Å (5 O), In at 2.29 Å (6 O)", "Bader_charge_e": 0.47}], "trapped_electrons": {"of_the_highest_filled_level": "In with 4 O has 25% (and gains 0.85 e)"}}, "end_over_the_start_eV": {"r²SCAN": 0.94, "HSE06": 1.05, "DD-PBE0": 1.17, "HISS": 1.43, "HSE06, relaxed": 1.06}, "barrier_eV": {"r²SCAN": 1.43, "HSE06": 1.58, "DD-PBE0": 1.67, "HISS": 1.88, "HSE06, relaxed": 1.59}, "barrier's_range_across_methods": {"eV": 0.45, "percent_of_their_mean": 27}, "zero-point_change_eV": -0.13, "rates": {"100 °C": {"prefactor_THz": 2400.0, "log10_of_the_rate_per_second": {"r²SCAN": -4.0, "HSE06": -5.9, "DD-PBE0": -7.2, "HISS": -10.0, "HSE06, relaxed": -6.1}, "range_in_decades": 6.0, "H's_rate_over_D's": 2.2}, "250 °C": {"prefactor_THz": 1100.0, "log10_of_the_rate_per_second": {"r²SCAN": 1.2, "HSE06": -0.2, "DD-PBE0": -1.1, "HISS": -3.1, "HSE06, relaxed": -0.3}, "range_in_decades": 4.3, "H's_rate_over_D's": 1.7}, "400 °C": {"prefactor_THz": 750.0, "log10_of_the_rate_per_second": {"r²SCAN": 4.1, "HSE06": 3.1, "DD-PBE0": 2.4, "HISS": 0.8, "HSE06, relaxed": 3.0}, "range_in_decades": 3.3, "H's_rate_over_D's": 1.6}}, "notes": ["At the end, in r²SCAN, the highest filled level lies over the conduction edge or within 0.3 eV of it, so in a larger cell the band may take its electrons."]}]}], "note_on_the_runs": "A run of rough relaxations has up to four, with the time of all and the steps of the longest.", "run_times": ["rough r²SCAN relaxations of a search, in our DFT code, 40 runs (155 atoms): 84 to 1,474 s each on 4 vCPUs (AMD EPYC, Intel Xeon).", "rough r²SCAN bands, with their saddles and descents, in our DFT code, 128 runs (155 atoms): 153 to 6,870 s each on 4 vCPUs (AMD EPYC, Intel Xeon).", "r²SCAN saddle search and single point, in our DFT code, 7 runs (155 atoms): 216 to 402 s each on 8 vCPUs (Intel Xeon).", "single points in HSE06, DD-PBE0, HISS, with the search for lower states, in our DFT code, 12 runs (155 atoms): 38 to 66 s each on one H100.", "HSE06 saddle search and single point, in our DFT code, 6 runs (155 atoms): 30 to 40 s each on one H100.", "r²SCAN relaxation and single point, in our DFT code, 6 runs (155 atoms): 196 to 611 s each on 8 vCPUs (Intel Xeon).", "HSE06 relaxation and single point, in our DFT code, 6 runs (155 atoms): 21 to 33 s each on one H100.", "the whole cell's rough r²SCAN force constants, by finite differences, in our DFT code, 9 runs (155 atoms): 153 to 210 s each on one H100.", "single points in r²SCAN, HSE06, DD-PBE0, HISS, with the search for lower states, in our DFT code, 2 runs (155 atoms): 38 to 49 s each on one H100."]}